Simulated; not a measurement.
{"formula": "TiCoAs", "space_group": "F-43m", "property": "lattice thermal conductivity", "of": {"temperature_K": 600}, "method": {"name": "the phonons' Boltzmann equation with three-phonon, four-phonon and isotope scattering, and wave-like tunnelling between branches, on forces from r²SCAN", "program": "The DFT code, phono3py 4.13 and FourPhonon 1.3, with our own scripts for the force constants", "known_error": "In our test of r²SCAN near 300 K on 44 crystals that are bonded in three dimensions, it lay typically 13% above single crystals' measured values and 50% above polycrystals', and one in ten was off by a factor of 2."}, "notes": ["The conductivity is a mean over directions, for the perfect lattice as it is at 0 K, whether or not that survives to this temperature.", "The force constants were fitted to the forces in 78 randomly displaced supercells, with Born charges found by perturbation theory with r²SCAN.", "The strongest bonds set the cubic forces' share, which says little of a loosely held atom.", "The carriers' medians are weighted by the heat that each mode carries, and that of the free path needn't be the product of the other two. These medians follow whichever modes still carry the heat, so more scattering can raise them.", "Branches are counted from the lowest at each wavevector.", "The phonons' mesh has 4,913 wavevectors, and a listed mode's share of the heat is that of all its equivalent wavevectors together. The modes nearest Γ also stand for the longer waves that the mesh misses, so their shares, and those of the lowest frequencies, depend on the mesh.", "Tunnelling between branches is in the conductivity, and is left out of the shares of the heat and of the medians.", "The grains' walls are taken to scatter every phonon.", "The crystal is taken as perfectly ordered, and any mixing of its elements on one kind of site, as in a solid solution, would usually lower the conductivity, and greatly if their masses differ widely.", "Wavevectors q are in the reciprocal axes of the conventional cell.", "The remaining notes are on the crystal's structure and ground state.", "The gap in r²SCAN is typically 20 to 30% too narrow, by our tests."], "values": {"conductivity_W_per_m_K": 16, "isotopically_pure_conductivity_W_per_m_K": 17, "conductivity_in_100_nm_grains_W_per_m_K": 12, "frequency_below_which_heat_is_carried_in_100_nm_grains_cm-1": {"50%": 146, "90%": 237}, "percent_of_heat_by_the_lowest_three_branches_in_100_nm_grains": 84, "lattice_thermal_diffusivity_mm2_per_s": 5.9, "isochoric_heat_capacity_MJ_per_m3_K": 2.8, "heat_carriers": {"median_free_path_nm": 23, "median_speed_km_per_s": 3.4, "median_lifetime_ps": 6.6, "percent_of_heat_capacity_that_carries_half_the_heat": 4.1}, "frequency_below_which_heat_is_carried_cm-1": {"50%": 135, "90%": 229}, "percent_of_heat_by_frequency_cm-1": {"0 to 50": 13, "50 to 100": 20, "100 to 150": 26, "150 to 200": 26, "200 to 250": 9, "250 to 300": 5, "over 300": 1}, "percent_of_heat_by_branch": {"1": 24, "2": 26, "3": 37, "4": 5, "5": 2, "6": 3, "7 to 9": 3}, "modes_that_carry_the_most_heat": [{"branch": 3, "at": "q = (1/17, 1/17, 1/17)", "equivalent_wavevectors": 8, "frequency_cm-1": 41, "speed_km_per_s": 6.6, "lifetime_ps": 35, "percent_of_heat": 2.6}, {"branch": 3, "at": "q = (3/17, 1/17, 1/17)", "equivalent_wavevectors": 24, "frequency_cm-1": 77, "speed_km_per_s": 6.4, "lifetime_ps": 15, "percent_of_heat": 2.3}, {"branch": 3, "at": "q = (2/17, 2/17, 0)", "equivalent_wavevectors": 12, "frequency_cm-1": 66, "speed_km_per_s": 6.4, "lifetime_ps": 17, "percent_of_heat": 1.4}, {"branch": 3, "at": "q = (2/17, 0, 0)", "equivalent_wavevectors": 6, "frequency_cm-1": 46, "speed_km_per_s": 6.5, "lifetime_ps": 28, "percent_of_heat": 1.4}, {"branch": 2, "at": "q = (1/17, 1/17, 1/17)", "equivalent_wavevectors": 8, "frequency_cm-1": 23, "speed_km_per_s": 3.7, "lifetime_ps": 56, "percent_of_heat": 1.4}, {"branch": 1, "at": "q = (1/17, 1/17, 1/17)", "equivalent_wavevectors": 8, "frequency_cm-1": 23, "speed_km_per_s": 3.7, "lifetime_ps": 56, "percent_of_heat": 1.4}, {"branch": 3, "at": "q = (5/17, 3/17, 1/17)", "equivalent_wavevectors": 48, "frequency_cm-1": 132, "speed_km_per_s": 5.6, "lifetime_ps": 6.1, "percent_of_heat": 1.3}, {"branch": 3, "at": "q = (3/17, 3/17, 1/17)", "equivalent_wavevectors": 24, "frequency_cm-1": 100, "speed_km_per_s": 6.1, "lifetime_ps": 9.0, "percent_of_heat": 1.1}], "heat_capacity_weighted_anharmonic_linewidth_percent_of_frequency": 0.58, "cubic_forces_at_classical_thermal_displacements_percent_of_harmonic": 17, "four_phonon_percent_of_heat_carrying_phonons_scattering": 11, "tunnelling_percent_of_conductivity": 1}, "structure": {"cell": {"a": 5.566}, "sites": [["Ti", "4a", 0, 0, 0], ["Co", "4c", 0.25, 0.25, 0.25], ["As", "4b", 0.5, 0.5, 0.5]], "relaxed_in": "r²SCAN", "starting_structure": "a calculated one from the Open Quantum Materials Database"}, "ground_state": {"method": "r²SCAN", "program": "dft", "energy_above_hull_meV_per_atom": 0, "magnetic_order": "none"}, "notes_on_the_results": {"notes": ["The conductivity would be 17% higher without four-phonon scattering, and 2% lower in the relaxation-time approximation.", "Our own correction for the longest sound waves, which phono3py's mesh samples poorly, gives 5% of the conductivity.", "By the fitted force constants, the lowest optical mode at Γ is 255 cm⁻¹, with 59% of its kinetic energy on As, 25% on Co and 16% on Ti; and the lowest mode of the waves that double the cell, at L, is 153 cm⁻¹, moving the atoms mostly across the wavevector, with 46% of its kinetic energy on Co, 42% on As and 12% on Ti. A mode can be low because its atoms are heavy, so these shares needn't show which atom is held most loosely.", "A separate calculation of its harmonic spectrum, by frozen waves, found no imaginary mode at its own wavevectors."]}, "run_times": {"this_property": ["Drawing of randomly displaced supercells: 1 s on 4 vCPUs (Intel Xeon).", "r²SCAN single point, 76 runs: from 17 s (18 atoms, 3×3×3 k-mesh) to 45 s (30 atoms, 18 k-points) on 4 vCPUs (AMD EPYC), summing to 38 min.", "r²SCAN single point, 6 runs (30 atoms): from 17 s (32 k-points) to 21 s (36 k-points) on 16 vCPUs (AMD EPYC), summing to 1.9 min.", "r²SCAN DFPT permittivity and Born charges with their ground state (3 atoms, 7×7×7 k-mesh, further k-points of its own for the field's response): 10 s on 4 vCPUs (AMD EPYC).", "phono3py and FourPhonon, phonon Boltzmann transport with three-phonon scattering and randomly sampled four-phonon processes, after a fit of force constants to given forces (3 atoms, 4,913 three-phonon q-points): 2.3 min on 16 vCPUs (AMD EPYC).", "Together these used 3.7 vCPU-hours."]}}